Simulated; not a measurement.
{"formula": "MgP4", "space_group": "P2_1/c", "property": "point defect", "of": {"defect": "S on P's site", "site": ["P", "4e", 0.2536, 0.206, 0.7536]}, "method": {"name": "HSE06 supercell at one k-point, with the atoms held where r²SCAN left them after a search in PBEsol, and corrected for its size", "program": "VASP 6.6.1, with our DFT code for the band gap and the permittivities, and pydefect 0.10.1 for the correction"}, "notes": ["Charges from +1 to −1 were calculated, in a supercell of 50 atoms whose images lie 9.8 Å apart. There, at one mean-value k-point, away from Γ, VASP relaxed twelve defect structures with PBEsol, and then, with r²SCAN, the best at each charge that the defect held. A relaxation stops, often at its first step in the second functional, once it is predicted to gain under 4 meV more in the first or 8 meV in the second, and that gain is counted. One that runs out of steps may have up to 50 meV left. The size correction (after Kumagai and Oba) uses a static permittivity of 10.6 to 13.1 by axis. Of two sites it is on the one that is lowest at a charge of +1, by 0.84 eV in PBEsol. Its other charges were started only there, and on another site its levels may differ.", "Only the nearest neighbours are listed, so longer bonds may be left out."], "caution": "Some of these results are doubtful; see the notes after them.", "structure": {"cell": {"a": 5.176, "b": 5.104, "c": 7.56, "beta": 98.76}, "sites": [["Mg", "2a", 0, 0, 0], ["P", "4e", 0.2536, 0.206, 0.7536], ["P", "4e", 0.3975, 0.6086, 0.0994]], "relaxed_in": "r²SCAN", "starting_structure": "a measured one from the Crystallography Open Database"}, "values": {"host_band_gap_eV": 1.2, "stable_charges": [1, 0, -1], "transition_levels": [{"charges": "+1/0", "above_valence_band_eV": 1.13, "below_conduction_band_eV": 0.08}, {"charges": "0/-1", "above_valence_band_eV": 1.15, "below_conduction_band_eV": 0.05}]}, "ground_state": {"method": "r²SCAN", "program": "our DFT code", "energy_above_hull_meV_per_atom": 0, "magnetic_order": "none"}, "notes_on_the_results": {"notes": ["VASP then ran HSE06 on three of the defect's structures and on the perfect cell, with the atoms held. Those are the states that were stable in r²SCAN or might become so, and the hybrid hasn't tested any other charge. The valence-band top is the perfect cell's highest level, moved by r²SCAN's step from its k-point to the true top, and the gap of 1.2 eV is HSE06's by our DFT code.", "As the Fermi level rises through the gap, the defect's charge goes from +1 to 0, then −1. (+1/0) lies 1.13 eV above the valence-band top and 0.08 eV below the conduction-band bottom. (0/−1) lies 1.15 eV above the valence-band top and 0.05 eV below the conduction-band bottom.", "Counting from the valence-band top, the study from r²SCAN's energies, in the same gap, has (+1/0) at 1.03 eV; (0/−1) at 1.17 eV.", "At a charge of +1, it has 2 P at 2.17 to 2.20 Å and 2 Mg at 2.70 to 2.77 Å, where P had 2 P at 2.18 Å and 2 Mg at 2.62 to 2.65 Å. At a charge of 0, with one unpaired electron and 77% of the atoms' spin on one P and one S, it has 1 P at 2.12 Å and 2 Mg at 2.56 to 2.65 Å, where P had 2 P at 2.18 Å and 2 Mg at 2.62 to 2.65 Å (of which 1 P is now 2.66 Å away). At a charge of −1, it has 1 P at 2.09 Å and 2 Mg at 2.48 to 2.60 Å, where P had 2 P at 2.18 Å and 2 Mg at 2.62 to 2.65 Å (of which 1 P is now 3.07 Å away), and lies 0.4 Å off the site.", "The charge 0 is stable by only 0.01 eV, which is within this method's error, so it may not be stable at all. The level (0/−1) lies so near the conduction-band bottom that the charge −1 may not be stable.", "The remaining notes are on the crystal's structure and ground state.", "At its size, the gap in r²SCAN is typically 20 to 40% too narrow, by our tests, and can be under half the real one."], "on_the_method": {"known_error": "Twenty donors' levels were 0.13 eV from measured ones on average, but the eight deeper than 0.1 eV were 0.3 off and the worst 1.2."}}, "run_times": {"this_property": ["Our DFT code, r²SCAN single point (10 atoms, 48 k-points): 5 s on 4 vCPUs (Intel Xeon 6975P-C).", "Our DFT code, HSE06 single point with band energies (10 atoms, 90 k-points, bands at 1 k-point): 37 s on 16 vCPUs (Intel Xeon).", "Our DFT code, r²SCAN single point with band energies (10 atoms, 96 k-points, bands at 4 k-points): 9 s on 4 vCPUs (Intel Xeon).", "Our DFT code, r²SCAN DFPT Γ-point phonons, permittivity and Born charges with their ground state (10 atoms, 120 k-points, further k-points of its own for the field's response): 48 s on 16 vCPUs (AMD EPYC).", "pydefect, finite-size charge corrections, 13 runs: 2 to 3 s each on 4 vCPUs (AMD EPYC), summing to 32 s.", "Its runs, timed or not, include those on the perfect crystal, and the semilocal search for the defect's structures."]}}